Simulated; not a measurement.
{"material": "amorphous SiO₂/largely crystalline HfO₂ with an oxide layer of 75% Gd and 25% B", "family": "dipole layers between amorphous silica and largely crystalline hafnia", "design": {"dopant": "B", "codopant": "Gd", "share": 75}, "added_cations_1e14_per_cm2": {"B": 1.81, "Gd": 5.44}, "method": "Learned potentials made this structure. NEP89 quenched the two films, and PET-MAD relaxed them, and then, with every mass set to 25 u, melted the middle of the stack at 5000 K, held it at 3200 K for 4.5 ps, cooled it to 1400 K in 9 ps and then to 100 K, and relaxed it. r²SCAN in VASP at 420 eV (PAW, Γ point, dipole correction) then relaxed it for up to 12 steps, towards 0.12 eV/Å. Atoms tagged 0 stayed where the potentials put them, and those tagged 2 moved as one body. A threshold shift is the vacuum step of a blank, which is the same stack with a layer of HfO₂, less this stack's. The learned potential is poor for open 4f shells, so it melted Y in place of Gd, and only the DFT relaxation tells the two apart. There Gd is trivalent, with its 4f electrons held in the core, so their levels are left out of the gap. Our DFT code has no PAW file of Eu, Gd or Yb with 4f in the core, so VASP calculated these cells. The undoped ones are our DFT code's.", "check_against_measurements": "This method missed its check: for six elements, differences between mean shifts were 0.32 V off, where 0.25 was allowed and predicting no change gives 0.44. That supports a large change's direction, and not its size. The other quantities are unchecked. No measured shift was compared for B. Measured with Gd alone, in other stacks: about −0.35 V from a cap of unknown dose, though +0.11 V without the gate's silicon overlayer (Caraveo-Frescas et al., Applied Physics Letters, 2012).", "limits": "There is no silicon channel, gate metal or fixed charge, and the layer was put at the interface by hand. The potentials have no explicit long-range electrostatics. PET-MAD's energies favour large dipoles more than r²SCAN's do, so it probably exaggerates differences between layers. The slab's free faces can set its gap. The melt's height is fixed by an assumed volume for each oxide, which the added thickness mostly repeats.", "note": "This is one small glass. Its step scatters from glass to glass by 0.6 to 1.2 V, depending on the layer, so only the mean of many is a prediction. A state's shares are of its weight inside VASP's PAW spheres, and another division would give other shares.", "zero_of_the_shifts": "The blank only adds HfO₂ to HfO₂, which should shift nothing, yet its vacuum step lies 0.26 ± 0.05 V from that of the stack with no layer, for an unknown cause. So the zero of these shifts is unsure by about that much, and those from the blank were mostly more negative than the measured ones.", "threshold_shift_of_all_cells_V": {"mean": -0.361, "standard_error": 0.087, "cells": 128, "mean_from_the_stack_with_no_layer": -0.096}, "r2SCAN": {"vacuum_step_hafnia_less_silica_eV": -1.709, "slab_gap_eV": 4.044, "highest_filled_state_shares": {"Si": 0.01, "O": 0.95, "Hf": 0.0, "Gd": 0.04, "B": 0.0}, "lowest_empty_state_shares": {"Si": 0.0, "O": 0.12, "Hf": 0.85, "Gd": 0.03, "B": 0.0}, "threshold_shift_V": 0.236, "largest_force_left_eV_per_angstrom": 0.301, "dopants": {"B": {"effective_coordination_number": 2.98, "oxygen_bond_angstrom": 1.381, "share_of_its_oxygens_on_Si": 0.0, "share_of_its_oxygens_on_Hf": 1.0}, "Gd": {"effective_coordination_number": 5.24, "oxygen_bond_angstrom": 2.298, "share_of_its_oxygens_on_Si": 0.48, "share_of_its_oxygens_on_Hf": 0.66}}, "Si_O_Si_bridges": 42, "oxygens_on_one_Si": 12, "O_O_bonds": 0}, "structure_from_the_learned_potentials": {"cell_angstrom": [10.5, 10.5, 29.0], "elements": "Si Si O O O O O Si O O Si O O O Si O O O Si O O Si Si O O O O Si O O O O Si O Si O Si O Si O O O O O Si O Si Si Si O O Si Si O O O O O O Si O O O O O Si O Si Si O Si O O O O Hf O Hf Hf Hf O O O O O O Hf Hf Hf O O O Hf Hf Hf O O O O O Hf O O O O Hf Hf O O Hf O Hf O O O Hf Hf O O O Hf Hf O O Hf O Hf Hf O Hf O Hf O O O O O O O O O O O O O Gd O Gd Gd O B O B O O O O O Gd O O O Gd Gd", "tags": "00011101010000001100100100011011000111101101111110000000010110110001011022212212211211211212211211212222111122221212121212111122212211111111222211111111111111111111", "positions_angstrom": [[7.484, 8.54, 6.166], [7.099, 0.85, 6.154], [1.597, 6.34, 5.823], [6.86, 1.726, 11.727], [1.915, 7.101, 12.763], [5.919, 9.749, 12.16], [4.735, 9.194, 8.832], [2.204, 10.217, 11.095], [6.748, 2.186, 5.288], [9.982, 2.537, 11.746], [2.865, 2.581, 6.291], [6.34, 3.605, 7.398], [8.898, 7.745, 6.212], [1.711, 3.65, 5.854], [1.023, 4.974, 6.465], [5.766, 0.5, 7.054], [3.486, 4.216, 9.916], [8.548, 6.537, 10.246], [5.43, 6.338, 5.929], [4.28, 2.982, 5.65], [8.478, 10.034, 11.574], [6.027, 9.98, 8.304], [9.657, 0.68, 7.984], [9.055, 4.056, 9.944], [5.428, 6.012, 7.544], [2.886, 7.628, 7.78], [1.308, 4.886, 8.067], [7.284, 4.807, 13.661], [0.577, 5.942, 10.751], [9.919, 5.189, 6.273], [6.672, 0.14, 9.652], [1.079, 4.663, 13.006], [6.574, 5.019, 8.181], [10.076, 2.051, 8.779], [5.82, 3.424, 5.857], [1.273, 3.24, 10.045], [6.912, 0.118, 11.26], [6.179, 3.567, 13.799], [0.681, 6.106, 12.393], [6.456, 7.503, 5.5], [8.626, 4.269, 14.398], [10.281, 8.284, 10.648], [7.07, 8.876, 7.714], [2.654, 9.666, 12.585], [7.957, 5.071, 10.551], [6.556, 4.844, 9.769], [2.133, 8.45, 13.601], [6.061, 2.078, 13.099], [9.79, 9.796, 10.615], [3.097, 2.569, 7.89], [2.08, 8.963, 5.694], [1.762, 10.338, 6.524], [2.645, 7.499, 6.176], [8.332, 1.097, 7.174], [2.472, 10.2, 7.968], [7.482, 9.965, 5.354], [10.321, 6.966, 8.224], [2.495, 8.904, 10.165], [4.007, 6.961, 5.486], [10.092, 6.89, 9.866], [0.51, 8.691, 16.817], [2.395, 1.121, 5.77], [9.384, 10.061, 9.088], [10.135, 1.392, 14.655], [0.201, 0.15, 6.854], [9.241, 6.435, 7.102], [7.943, 5.784, 7.794], [10.174, 2.909, 10.175], [3.154, 8.936, 8.702], [0.601, 0.088, 11.119], [2.355, 3.8, 8.875], [5.884, 4.93, 5.202], [5.727, 4.143, 21.782], [5.729, 7.644, 21.775], [8.255, 0.65, 21.976], [1.926, 4.648, 16.033], [8.252, 7.648, 21.973], [4.47, 0.644, 23.359], [0.92, 0.62, 19.448], [9.72, 4.146, 23.371], [3.0, 7.64, 21.966], [3.8, 5.551, 16.603], [4.506, 7.209, 18.956], [0.48, 0.656, 21.778], [7.86, 0.031, 17.879], [1.638, 5.826, 20.098], [4.472, 4.142, 23.365], [10.324, 3.088, 13.683], [3.406, 5.609, 18.618], [5.76, 2.396, 23.739], [1.7, 4.343, 17.987], [0.476, 4.144, 21.788], [9.721, 7.647, 23.36], [7.111, 0.417, 16.026], [0.39, 3.849, 19.601], [3.321, 2.39, 23.794], [1.81, 9.378, 20.101], [0.224, 3.833, 15.671], [0.512, 9.398, 23.722], [9.827, 1.92, 19.584], [1.889, 9.394, 22.255], [0.478, 7.642, 21.778], [3.004, 0.647, 21.969], [3.322, 9.392, 23.78], [9.142, 4.319, 18.667], [8.212, 0.663, 19.69], [6.982, 4.204, 19.068], [6.529, 6.028, 14.378], [8.571, 5.902, 23.793], [9.724, 0.648, 23.363], [5.731, 0.654, 21.78], [1.885, 2.394, 22.268], [6.985, 4.939, 17.101], [5.76, 9.395, 23.727], [1.984, 7.28, 17.999], [7.137, 5.896, 22.264], [0.667, 0.091, 15.681], [8.252, 4.147, 21.985], [1.857, 2.393, 13.567], [3.322, 5.897, 23.791], [6.226, 7.697, 19.696], [7.139, 9.398, 22.263], [1.751, 2.412, 20.089], [0.91, 6.447, 16.034], [8.938, 8.692, 17.505], [0.701, 9.032, 14.182], [4.469, 7.641, 23.354], [1.884, 5.891, 22.267], [8.573, 9.397, 23.791], [0.725, 7.712, 19.633], [0.511, 5.898, 23.739], [7.136, 2.398, 22.27], [6.247, 1.994, 16.818], [9.829, 9.64, 19.328], [7.077, 9.472, 20.202], [9.739, 7.073, 18.493], [7.054, 5.913, 20.099], [4.936, 4.275, 18.67], [7.192, 2.393, 20.008], [3.368, 8.386, 14.616], [8.573, 2.396, 23.798], [5.76, 5.895, 23.731], [0.512, 2.394, 23.742], [3.001, 4.143, 21.982], [3.189, 3.096, 15.41], [9.075, 8.354, 14.008], [3.008, 1.029, 10.769], [2.945, 2.945, 11.641], [5.276, 3.726, 16.248], [7.056, 7.93, 17.92], [1.172, 7.482, 16.901], [0.999, 0.786, 17.509], [2.59, 2.046, 14.663], [5.964, 9.346, 15.603], [6.604, 1.022, 14.194], [8.476, 7.323, 15.875], [4.476, 1.84, 12.996], [7.595, 4.924, 12.097], [9.166, 5.277, 16.538], [2.604, 0.747, 15.103], [8.974, 9.902, 15.728], [9.824, 6.684, 13.045], [4.58, 10.098, 13.844], [6.032, 7.194, 16.131]]}, "structure_after_r2SCAN": {"cell_angstrom": [10.5, 10.5, 29.0], "elements": "Si Si O O O O O Si O O Si O O O Si O O O Si O O Si Si O O O O Si O O O O Si O Si O Si O Si O O O O O Si O Si Si Si O O Si Si O O O O O O Si O O O O O Si O Si Si O Si O O O O Hf O Hf Hf Hf O O O O O O Hf Hf Hf O O O Hf Hf Hf O O O O O Hf O O O O Hf Hf O O Hf O Hf O O O Hf Hf O O O Hf Hf O O Hf O Hf Hf O Hf O Hf O O O O O O O O O O O O O Gd O Gd Gd O B O B O O O O O Gd O O O Gd Gd", "tags": "00011101010000001100100100011011000111101101111110000000010110110001011022212212211211211212211211212222111122221212121212111122212211111111222211111111111111111111", "positions_angstrom": [[7.484, 8.54, 6.166], [7.099, 0.85, 6.154], [1.597, 6.34, 5.823], [7.001, 1.689, 11.743], [2.249, 6.894, 12.613], [6.116, 9.681, 12.155], [4.735, 9.194, 8.832], [2.344, 10.142, 11.14], [6.748, 2.186, 5.288], [10.081, 2.446, 11.72], [2.865, 2.581, 6.291], [6.34, 3.605, 7.398], [8.898, 7.745, 6.212], [1.711, 3.65, 5.854], [1.023, 4.974, 6.465], [5.766, 0.5, 7.054], [3.538, 4.274, 9.843], [8.626, 6.521, 10.273], [5.43, 6.338, 5.929], [4.28, 2.982, 5.65], [8.602, 10.065, 11.552], [6.027, 9.98, 8.304], [9.657, 0.68, 7.984], [9.171, 4.064, 9.966], [5.428, 6.012, 7.544], [2.886, 7.628, 7.78], [1.308, 4.886, 8.067], [7.551, 4.718, 13.663], [0.755, 5.932, 10.598], [9.919, 5.189, 6.273], [6.724, 0.128, 9.64], [1.452, 4.404, 12.669], [6.574, 5.019, 8.181], [10.076, 2.051, 8.779], [5.82, 3.424, 5.857], [1.359, 3.173, 10.012], [7.041, 0.095, 11.234], [6.38, 3.53, 13.818], [1.013, 5.899, 12.221], [6.456, 7.503, 5.5], [8.89, 4.063, 14.303], [10.314, 8.24, 10.724], [7.07, 8.876, 7.714], [2.943, 9.495, 12.541], [8.037, 5.048, 10.542], [6.631, 4.812, 9.769], [2.456, 8.219, 13.498], [6.23, 2.035, 13.127], [9.924, 9.784, 10.639], [3.097, 2.569, 7.89], [2.08, 8.963, 5.694], [1.762, 10.338, 6.524], [2.645, 7.499, 6.176], [8.332, 1.097, 7.174], [2.472, 10.2, 7.968], [7.482, 9.965, 5.354], [10.321, 6.966, 8.224], [2.494, 8.847, 10.153], [4.007, 6.961, 5.486], [10.164, 6.878, 9.862], [1.026, 8.495, 16.679], [2.395, 1.121, 5.77], [9.522, 10.051, 9.11], [10.37, 1.281, 14.628], [0.201, 0.15, 6.854], [9.241, 6.435, 7.102], [7.943, 5.784, 7.794], [10.258, 2.884, 10.168], [3.154, 8.936, 8.702], [0.738, -0.006, 11.249], [2.381, 3.816, 8.851], [5.884, 4.93, 5.202], [6.318, 3.838, 21.553], [6.32, 7.339, 21.546], [8.845, 0.345, 21.747], [2.378, 4.44, 15.882], [8.842, 7.343, 21.744], [5.061, 0.338, 23.13], [1.462, 0.33, 19.25], [10.311, 3.841, 23.142], [3.591, 7.335, 21.737], [4.265, 5.303, 16.449], [5.136, 6.93, 18.523], [1.07, 0.351, 21.548], [8.383, -0.304, 17.718], [2.246, 5.606, 19.909], [5.062, 3.836, 23.135], [10.608, 2.943, 13.616], [3.876, 5.369, 18.467], [6.351, 2.09, 23.51], [2.145, 4.13, 17.818], [1.067, 3.838, 21.559], [10.311, 7.342, 23.131], [7.589, 0.232, 15.944], [0.875, 3.505, 19.415], [3.912, 2.084, 23.564], [2.38, 9.097, 19.884], [0.619, 3.778, 15.484], [1.103, 9.093, 23.493], [10.37, 1.628, 19.418], [2.479, 9.089, 22.026], [1.069, 7.337, 21.548], [3.595, 0.341, 21.739], [3.912, 9.086, 23.551], [9.588, 4.0, 18.585], [8.773, 0.346, 19.502], [7.431, 3.848, 18.928], [6.951, 5.989, 14.446], [9.161, 5.596, 23.563], [10.314, 0.342, 23.133], [6.322, 0.348, 21.551], [2.475, 2.088, 22.038], [7.388, 4.666, 17.036], [6.351, 9.089, 23.497], [2.508, 7.057, 17.821], [7.727, 5.591, 22.035], [0.971, -0.107, 15.494], [8.843, 3.842, 21.756], [2.09, 2.244, 13.56], [3.913, 5.591, 23.561], [6.792, 7.379, 19.466], [7.73, 9.093, 22.034], [2.298, 2.113, 19.87], [1.57, 6.301, 15.779], [9.435, 8.399, 17.282], [1.013, 8.801, 14.047], [5.06, 7.336, 23.125], [2.475, 5.586, 22.038], [9.164, 9.092, 23.562], [1.236, 7.478, 19.42], [1.102, 5.593, 23.509], [7.727, 2.092, 22.04], [6.984, 1.832, 16.953], [10.388, 9.358, 19.189], [7.676, 9.124, 19.992], [10.256, 6.789, 18.291], [7.579, 5.605, 19.894], [5.346, 3.986, 18.562], [7.745, 2.056, 19.854], [3.692, 8.136, 14.533], [9.163, 2.091, 23.569], [6.351, 5.59, 23.502], [1.103, 2.088, 23.512], [3.592, 3.837, 21.753], [3.581, 2.848, 15.326], [9.35, 8.089, 13.79], [3.117, 0.96, 10.771], [3.137, 2.942, 11.587], [5.704, 3.374, 16.231], [7.58, 7.61, 17.684], [1.73, 7.299, 16.689], [1.373, 0.549, 17.316], [2.923, 1.856, 14.562], [6.312, 9.232, 15.615], [6.76, 1.026, 14.284], [9.157, 7.111, 15.72], [4.656, 1.768, 13.007], [7.693, 4.896, 12.088], [9.549, 5.089, 16.491], [2.921, 0.536, 14.97], [9.375, 9.672, 15.539], [10.18, 6.343, 12.997], [4.851, 9.976, 13.889], [6.027, 7.042, 16.162]]}, "run_times": ["melt and quench of 2 cells with the learned potential PET-MAD, 64 runs (164 atoms): 2,567 to 9,556 s each on 4 vCPUs (AMD EPYC, Intel Xeon).", "r²SCAN relaxation in VASP, 128 runs (164 atoms): 756 to 5,720 s each on 16 vCPUs (AMD EPYC, Intel Xeon).", "HSE06 single point in VASP, 4 runs (164 atoms): 1,456 to 2,248 s each on 16 vCPUs (AMD EPYC, Intel Xeon)."]}